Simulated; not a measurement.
{"formula": "ZnSnP2", "space_group": "I-42d", "property": "Seebeck coefficient against doping and temperature", "of": {"carriers": "electrons"}, "method": {"name": "Boltzmann equation at a constant relaxation time, on r²SCAN's bands with spin–orbit coupling", "program": "The DFT code and BoltzTraP2 26.3.1", "known_error": "In our only tests with gaps over 1 eV in r²SCAN, on three oxides and TiCoSb, whose gaps reach 2.2 eV, it fell short of all 14 measured coefficients, typically by a third."}, "notes": ["BoltzTraP2 interpolated the bands from 273 k-points that symmetry leaves distinct, and misses further points near the edges by about 2 meV.", "Each mass is that of one parabolic band with as many electrons and the same conductivity or Seebeck coefficient.", "The values without an axis are for grains of all orientations side by side.", "While one sign of carrier conducts, the coefficient depends on how the relaxation time changes with energy, and not on its length. The second set of values has scattering in proportion to the density of states, which in doped crystals missed measurements by more, nearly always falling short, and sometimes had the wrong sign.", "Doping only moves the Fermi level in the static crystal's bands, which is crude at 10²¹ per cm³. Phonon drag and polarons are left out, and whether the crystal can be so doped or so heated isn't calculated.", "The remaining notes are on the crystal's structure and ground state.", "The gap in r²SCAN is typically 20 to 30% too narrow, by our tests."], "caution": "Some of these results are doubtful; see the notes after them.", "structure": {"cell": {"a": 5.651, "c": 11.324}, "sites": [["Zn", "4a", 0, 0, 0], ["Sn", "4b", 0, 0, 0.5], ["P", "8d", 0.2283, 0.25, 0.125]], "relaxed_in": "r²SCAN", "starting_structure": "a calculated one from the Materials Project"}, "values": {"net_doping_per_cm3": [1e+18, 1e+19, 1e+20, 1e+21], "seebeck_coefficient_microvolt_per_K": {"300 K": [-216, -113, -106, -54], "600 K": [-430, -280, -194, -99], "900 K": [-604, -417, -265, -135]}, "seebeck_coefficient_with_scattering_by_density_of_states_microvolt_per_K": {"300 K": [-154, -13, 20, -14], "600 K": [-266, -92, 23, -11], "900 K": [-377, -187, -32, -4]}, "seebeck_coefficient_by_axis_microvolt_per_K": {"a": {"300 K": [-216, -113, -106, -56], "600 K": [-431, -281, -196, -102], "900 K": [-607, -421, -269, -139]}, "c": {"300 K": [-215, -113, -106, -49], "600 K": [-427, -277, -190, -92], "900 K": [-596, -410, -257, -125]}}, "conductivity_over_relaxation_time_1e18_per_ohm_m_s": {"300 K": [0.24, 2.0, 12, 78], "600 K": [0.17, 1.5, 11, 75], "900 K": [0.11, 1.1, 9.2, 69]}, "conductivity_over_relaxation_time_by_axis_1e18_per_ohm_m_s": {"a": {"300 K": [0.25, 2.0, 13, 83], "600 K": [0.17, 1.5, 11, 79], "900 K": [0.11, 1.1, 9.6, 73]}, "c": {"300 K": [0.23, 1.8, 12, 70], "600 K": [0.16, 1.4, 10, 66], "900 K": [0.1, 0.98, 8.4, 60]}}, "undoped_seebeck_coefficient_microvolt_per_K": {"900 K": -257}, "undoped_seebeck_coefficient_with_scattering_by_density_of_states_microvolt_per_K": {"900 K": -649}, "undoped_seebeck_coefficient_by_axis_microvolt_per_K": {"a": {"900 K": -270}, "c": {"900 K": -229}}, "undoped_conductivity_over_relaxation_time_1e18_per_ohm_m_s": {"900 K": 0.0035}, "undoped_conductivity_over_relaxation_time_by_axis_1e18_per_ohm_m_s": {"a": {"900 K": 0.0036}, "c": {"900 K": 0.0033}}, "undoped_carriers_of_each_sign_per_cm3": {"900 K": 2.1e+16}, "fermi_level_above_the_conduction_band_bottom_eV": {"300 K": [0.01, 0.13, 0.25, 0.43], "600 K": [-0.08, 0.05, 0.21, 0.41], "900 K": [-0.24, -0.05, 0.14, 0.38]}, "conductivity_mass_in_electron_masses": {"300 K": [0.12, 0.14, 0.23, 0.36], "600 K": [0.17, 0.19, 0.26, 0.38], "900 K": [0.26, 0.27, 0.31, 0.41]}, "seebeck_mass_in_electron_masses": {"300 K": [0.11, 0.19, 0.83, 1.8], "600 K": [0.3, 0.43, 0.98, 1.8], "900 K": [0.79, 0.85, 1.2, 1.8]}, "highest_power_factor_over_relaxation_time_1e10_W_per_m_K2_s": {"300 K": 23, "600 K": 73, "900 K": 130}, "doping_at_that_power_factor_per_cm3": {"300 K": 8e+20, "600 K": 1e+21, "900 K": 1e+21}, "seebeck_coefficient_at_that_power_factor_microvolt_per_K": {"300 K": -58, "600 K": -100, "900 K": -135}, "with_a_coefficient_of_at_least_100_microvolt_per_K": {"highest_power_factor_over_relaxation_time_1e10_W_per_m_K2_s": {"300 K": 15}, "doping_at_that_power_factor_per_cm3": {"300 K": 1e+20}, "seebeck_coefficient_at_that_power_factor_microvolt_per_K": {"300 K": -101}}, "gap_of_these_bands_eV": 1.23}, "ground_state": {"method": "r²SCAN", "program": "dft", "energy_above_hull_meV_per_atom": 0, "magnetic_order": "none"}, "notes_on_the_results": {"notes": ["The bands have a gap of 1.23 eV, against a gap of 1.25 eV without spin–orbit coupling.", "Within 0.3 eV of their bottom, the conduction bands have minima at Γ (one valley) and at the zone-boundary point k = (0.5, 0.5, 0) (2 valleys, shared by 2 bands, 0.19 eV higher). Here k is in the reciprocal axes of the conventional cell. Valleys with a barrier of under 15 meV between them count as one.", "The undoped values hang on the gap, and the coefficient above all on the assumption that electrons and holes have the same relaxation time. At 900 K they hold only for a perfect crystal, since a real one's defects can outnumber so few carriers. At 300 and 600 K the gap is too wide for the sums to give them.", "The highest power factor is sought among the dopings of 10¹⁷ to 10²¹ per cm³ that give the coefficient the carriers' own sign, and leave the Fermi level within 0.5 eV of the gap. At 900 K it is still rising at one of those limits. At 300 K its coefficient is under 100 μV/K in size, so the carriers' own conduction of heat would leave a poor thermoelectric."]}, "run_times": {"this_property": ["r²SCAN+SOC single point with band energies, 4 runs (8 atoms, 75 k-points): from 27 s (bands at 19 k-points) to 85 s (bands at 142 k-points) on 16 vCPUs, summing to 3.2 min.", "BoltzTraP2, band interpolation and Boltzmann transport (8 atoms, 18 bands, 273 irreducible k-points): 20 s on 4 vCPUs (AMD EPYC).", "BoltzTraP2, band interpolation and search for valleys (8 atoms, 18 bands, 273 irreducible k-points): 20 s on 4 vCPUs (AMD EPYC).", "Together these used 55 vCPU-minutes."]}}